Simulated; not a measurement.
{"formula": "Sc2CoAl4Ge2", "space_group": "I4/mmm", "property": "optical response and colour of a metal", "method": {"name": "r²SCAN", "program": "dft", "known_error": "In our tests on 21 metals, its reflectance near 633 nm missed the measured one by 4 percentage points in the median, but by 19 to 28 in copper, TiN and AuAl₂, and in an earlier test by 38 in VN."}, "notes": ["The spectrum is that of independent particles, without local fields or spin–orbit coupling. The free electrons' damping isn't calculated, but taken as 0.1 eV. The transitions between bands are smeared by 0.1 eV, and their lifetimes, which would smooth peaks and dips, are left out.", "A reflectance is a flat surface's at normal incidence, and the colour is that of its mirror reflection in daylight. They and ε are means over polarisations. The film is free-standing and has that mean ε, and the sunlight is AM1.5G. The sphere is far smaller than the wavelength, and a value for a range is a mean over photon energy. The dip is the lowest clear local minimum from 390 to 750 nm, and its place is only rough.", "The lowest plasmon is taken as the first energy at which ε₁ rises through zero with an ε₂ under 2, or under 5 if that zero is sharp. The strongest peak of energy loss can lie far higher. Over 8 eV ε₁ often grazes zero, so the plasmon can be many eV wide, and another zero could have counted. Its energy hasn't been tested against measurement."], "values": {"unscreened_plasma_energy_of_free_electrons_eV": 3.08, "least_unscreened_plasma_energy_over_polarisations_eV": 1.88, "polarisation_of_plasmon_and_onset": "across c", "lowest_plasmon_eV": 16.43, "interband_onset_eV": null, "reflectance_percent": {"450 nm": 45, "550 nm": 45, "633 nm": 45, "650 nm": 45}, "permittivity_at_633_nm": {"ε1": 7.0, "ε2": 17}, "dip_in_reflectance": {"wavelength_nm": 570, "reflectance_percent": 44}, "interband_ε2": {"0.5 eV": 18, "0.75 eV": 23, "1 eV": 21, "1.25 eV": 25, "1.5 eV": 20, "2 eV": 16, "3 eV": 17, "5 eV": 15}, "colour_CIELAB": {"L*": 73, "a*": 0, "b*": 0, "C*": 0}, "sunlight_absorbed_by_an_opaque_piece_percent": 51, "daylight_through_a_10_nm_film_percent": 27, "width_of_hyperbolic_range_eV": 0.14, "absorption_of_a_small_sphere_in_water_um2_per_um3": {"400 to 700 nm": 11, "700 to 1350 nm": 5.5}, "mean_interband_ε2_from_800_to_2500_nm": 22}, "structure": {"cell": {"a": 4.014, "c": 18.774}, "sites": [["Sc", "4e", 0, 0, 0.1841], ["Co", "2a", 0, 0, 0], ["Al", "8g", 0, 0.5, 0.0683], ["Ge", "4e", 0, 0, 0.3306]], "relaxed_in": "r²SCAN", "starting_structure": "a calculated one, made by putting other elements into a structure from the Materials Project or the Crystallography Open Database and relaxing it with the learned potential PET-OMat"}, "ground_state": {"method": "r²SCAN", "program": "dft", "energy_above_hull_meV_per_atom": 0, "magnetic_order": "none"}, "notes_on_the_results": {"notes": ["The free electrons' plasma energy is 3.08 eV (3.5 across c and 1.9 along c). The plasmon is given for light polarised across c, where the crystal conducts best. That polarisation's ε₁ first rises through zero at 0.77 eV, but with an ε₂ of 19 that is too damped to count as a plasmon. The lowest zero that is sharp, or has little loss, is the plasmon at 16.43 eV.", "Up to 8 eV, the mean ε₂ of the transitions between bands has a local peak of 26 at 1.3 eV. For light polarised across c, the ε₂ of the transitions between bands is already over 1 at 0.3 eV, the lowest energy that is looked at, so no onset is given. A clear window, in which it stays under 1 just above the plasmon, is looked for only where the plasmon lies under 5 eV.", "At 633 nm, by axis, ε is 7.6 + 14i across c and 5.7 + 23i along c. Depending on the polarisation, it reflects 42% across c and 52% along c, a contrast of 11 points by the unrounded values.", "The absorption of a small sphere of it in water has no strong, clear peak between 0.5 and 5 eV, but rises to 37 μm² per μm³ by 5 eV. The sphere's plasmon needs ε₁ near −3.5 and a small ε₂.", "From 0.38 eV to 0.52 eV the crystal is hyperbolic: ε₁ is negative for one polarisation and positive for another, and in both larger in size than ε₂. The loss matters least at 0.40 eV, where ε is −65 + 46i across c and 18 + 12i along c. Its lower end is set by the positive ε₁, and just beyond it ε is 13 + 14i along c. Its upper end is set by the negative ε₁, and just beyond it ε is −29 + 29i across c."]}, "run_times": {"this_property": ["r²SCAN single point with independent-particle optics (9 atoms, 512 k-points, 61 empty bands, k·p interpolation between the k-points): 15 min on 4 vCPUs (Intel Xeon)."]}}